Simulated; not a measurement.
{"material": "amorphous SiO₂/largely crystalline HfO₂ with an oxide layer of 50% Mg and 50% Po, at 10.9×10¹⁴ cations/cm²", "family": "thinner and thicker dipole layers between amorphous silica and largely crystalline hafnia", "design": {"dopant": "Mg", "codopant": "Po", "share": 50, "cations": 12}, "added_cations_1e14_per_cm2": {"Mg": 5.44, "Po": 5.44}, "method": "Learned potentials made this structure. NEP89 quenched the two films, and PET-MAD relaxed them, and then, with every mass set to 25 u, melted the middle of the stack at 5000 K, held it at 3200 K for 4.5 ps, cooled it to 1400 K in 9 ps and then to 100 K, and relaxed it. r²SCAN at 500 eV (PAW, Γ point, dipole correction) then relaxed it for up to 12 steps, towards 0.12 eV/Å. Atoms tagged 0 stayed where the potentials put them, and those tagged 2 moved as one body. The undoped stacks' and crystalline oxides' values were calculated beforehand in the DFT code, with the same PAW files. A threshold shift is the vacuum step of a blank, which is the same stack with a layer of HfO₂, less this stack's. The blank's layer has as many cations as this one. What HSE06 adds to the blank is taken from a blank with eight. No cell was tested for whether bonds still join the silica to the hafnia.", "check_against_measurements": "At this dose the method failed its check. With La, Al and Y, mean shifts from the blank were 0.37 V off, where predicting no shift gives 0.29, though the three came out in the measured order. From the stack with no layer, which wasn't the check's zero, they were 0.20 V off. The measured values were interpolated or scaled from other doses, and the other elements and quantities are unchecked at this one. Measured with Mg alone, in other stacks: −0.2 V (Ritzenthaler et al., ICICDT 2015) and −0.5 V (Sato et al., VLSI Symposium 2008), both at unknown doses. No measured shift was compared for Po.", "limits": "There is no silicon channel, gate metal or fixed charge, and the layer was put at the interface by hand. The potentials have no explicit long-range electrostatics. PET-MAD's energies favour large dipoles more than r²SCAN's do, so it probably exaggerates differences between layers. The slab's free faces can set its gap. The melt's height is fixed by an assumed volume for each oxide, which the added thickness mostly repeats.", "note": "This is one small glass. Its step scatters from glass to glass by 0.6 to 1.2 V, depending on the layer, so only the mean of many is a prediction. A state's shares are as the DFT code divides it among the atoms, and another division would give other shares.", "zero_of_the_shifts": "The blank only adds HfO₂ to HfO₂, which should shift nothing, yet its vacuum step lies 0.41 ± 0.05 V from that of the stack with no layer, for an unknown cause. So the zero of these shifts is unsure by about that much, and those from the blank were mostly more negative than the measured ones.", "threshold_shift_of_all_cells_V": {"mean": -0.661, "standard_error": 0.072, "cells": 127, "mean_from_the_stack_with_no_layer": -0.252}, "r2SCAN": {"vacuum_step_hafnia_less_silica_eV": -1.179, "slab_gap_eV": 3.255, "highest_filled_state_shares": {"O": 0.94, "Si": 0.04, "Hf": 0.0, "Mg": 0.01, "Po": 0.0}, "lowest_empty_state_shares": {"O": 0.48, "Si": 0.02, "Hf": 0.01, "Mg": 0.01, "Po": 0.48}, "threshold_shift_V": -0.95, "largest_force_left_eV_per_angstrom": 0.109, "dopants": {"Mg": {"effective_coordination_number": 3.81, "oxygen_bond_angstrom": 2.009, "share_of_its_oxygens_on_Si": 0.5, "share_of_its_oxygens_on_Hf": 0.4}, "Po": {"effective_coordination_number": 3.77, "oxygen_bond_angstrom": 2.096, "share_of_its_oxygens_on_Si": 0.35, "share_of_its_oxygens_on_Hf": 0.45}}, "Si_O_Si_bridges": 40, "oxygens_on_one_Si": 16, "O_O_bonds": 0}, "structure_from_the_learned_potentials": {"cell_angstrom": [10.5, 10.5, 30.0], "elements": "O Si O O O O O O O O O O O Si Si Si O O Si Si O O O O Si Si O Si Si O Si O Si O O O O Si O Si Si O O O Si O O O O O Si O O O O O O O Si O Si O Si O O Si Si Si Si O O O O Hf O O O Hf O O O Hf O O Hf O O Hf Hf O O Hf O O O O Hf O O O O Hf Hf O Hf O Hf Hf O Hf O O O Hf O O Hf O O Hf O O O Hf Hf O Hf O O O O Hf Hf O O Hf O O O O O Hf O O O Mg Po O Po O O O O O O Mg O Mg Po Po O Mg Po O O Mg Mg O O O Po O O O", "tags": "100110001110111100110010000011100110110001111101011010011110000111001100121121222111221122211111122121222221211212221121221121112212211221112221111111111111111111111111111111", "positions_angstrom": [[5.297, 2.166, 11.774], [8.002, 7.991, 6.097], [7.133, 3.147, 7.468], [7.811, 6.572, 9.588], [2.619, 5.879, 11.015], [8.863, 3.274, 5.56], [6.727, 7.056, 5.71], [1.797, 2.548, 8.547], [0.67, 8.7, 17.077], [6.652, 8.404, 12.746], [2.915, 8.237, 9.768], [3.029, 1.208, 6.633], [0.414, 7.912, 14.392], [3.661, 1.811, 11.543], [0.057, 9.184, 13.426], [7.575, 8.583, 14.093], [7.755, 9.486, 5.436], [6.931, 1.698, 5.211], [0.918, 7.652, 15.908], [1.887, 1.216, 14.139], [6.109, 5.636, 7.843], [7.339, 0.576, 7.572], [0.121, 2.895, 10.375], [2.779, 5.827, 8.449], [5.842, 5.8, 6.256], [6.678, 1.872, 8.338], [9.803, 2.257, 8.016], [6.895, 0.259, 6.013], [3.863, 9.58, 9.823], [5.805, 9.775, 19.129], [0.54, 4.074, 13.955], [10.271, 7.116, 8.228], [10.006, 3.238, 6.698], [0.694, 2.409, 14.149], [7.69, 7.047, 14.672], [5.298, 10.439, 6.015], [6.296, 4.329, 10.127], [6.555, 2.979, 11.02], [10.113, 4.796, 7.143], [2.876, 5.554, 6.849], [8.895, 7.682, 8.887], [7.076, 1.929, 9.884], [7.723, 3.26, 12.104], [9.209, 8.84, 9.943], [5.065, 8.66, 12.456], [4.111, 7.377, 12.942], [8.03, 8.326, 7.682], [4.969, 6.55, 9.912], [1.516, 6.285, 6.264], [3.048, 1.455, 13.052], [10.031, 10.014, 10.741], [4.183, 9.732, 8.181], [3.024, 3.213, 11.183], [0.881, 2.665, 6.048], [4.234, 6.1, 6.126], [0.38, 9.083, 11.839], [4.413, 6.506, 17.203], [3.421, 0.539, 10.5], [3.328, 6.65, 9.77], [3.01, 3.944, 6.656], [10.464, 6.344, 6.804], [6.355, 4.455, 5.441], [4.367, 0.51, 7.219], [2.304, 1.279, 15.7], [0.433, 0.329, 9.581], [6.345, 5.8, 9.419], [2.219, 2.569, 6.967], [7.271, 3.165, 5.855], [0.403, 1.912, 9.168], [5.02, 9.11, 10.886], [9.401, 7.14, 5.798], [5.075, 1.674, 8.121], [0.286, 3.456, 17.204], [9.253, 10.141, 24.361], [3.996, 2.098, 21.127], [0.504, 1.763, 20.798], [5.753, 8.678, 22.967], [9.302, 5.822, 20.671], [2.253, 0.901, 22.781], [2.254, 3.426, 22.969], [7.504, 0.935, 24.736], [7.52, 8.542, 19.533], [9.667, 4.439, 14.786], [7.509, 4.764, 20.861], [7.502, 7.559, 23.257], [4.002, 6.186, 24.728], [2.824, 1.677, 18.84], [0.526, 8.259, 19.08], [2.254, 10.143, 24.362], [4.004, 8.994, 24.788], [9.251, 0.895, 22.778], [5.769, 0.657, 20.626], [7.485, 2.092, 21.12], [9.236, 4.289, 19.091], [0.529, 4.752, 20.877], [4.009, 4.807, 20.927], [7.369, 3.309, 19.38], [4.004, 0.935, 24.732], [2.254, 8.676, 22.97], [9.708, 9.569, 19.842], [5.754, 6.152, 22.776], [2.234, 5.87, 20.631], [4.003, 2.31, 23.262], [9.253, 3.421, 22.972], [5.753, 4.895, 24.358], [7.5, 3.745, 24.787], [4.002, 7.562, 23.259], [5.788, 3.543, 16.096], [7.502, 8.993, 24.784], [4.01, 8.583, 19.469], [7.472, 10.027, 20.954], [0.504, 3.742, 24.787], [5.814, 7.358, 19.283], [5.754, 10.144, 24.361], [9.255, 8.672, 22.969], [0.5, 6.183, 24.737], [9.128, 0.744, 20.64], [4.063, 3.448, 17.23], [9.257, 6.145, 22.776], [4.046, 3.371, 19.43], [2.248, 6.15, 22.778], [4.004, 3.745, 24.787], [0.531, 7.297, 21.058], [2.388, 0.773, 20.574], [0.503, 7.556, 23.262], [5.733, 4.539, 19.105], [5.772, 5.911, 20.667], [2.324, 4.433, 19.035], [0.504, 8.992, 24.789], [7.503, 6.186, 24.728], [1.994, 9.608, 19.593], [2.253, 4.894, 24.36], [7.502, 2.308, 23.262], [2.34, 7.17, 19.057], [5.372, 1.673, 15.704], [0.504, 2.307, 23.261], [5.753, 3.428, 22.967], [9.234, 7.056, 19.057], [5.701, 2.008, 19.106], [0.499, 6.195, 16.538], [5.756, 0.902, 22.78], [9.253, 4.893, 24.361], [0.501, 0.933, 24.733], [7.427, 3.45, 17.246], [8.961, 9.275, 13.669], [1.427, 4.232, 10.894], [7.718, 0.435, 17.03], [2.54, 7.334, 15.607], [7.814, 5.314, 13.316], [9.392, 0.71, 16.088], [3.979, 7.338, 21.118], [0.985, 10.401, 13.952], [1.912, 4.78, 14.413], [9.251, 0.617, 11.564], [0.135, 4.286, 12.433], [5.683, 0.564, 14.18], [4.058, 10.049, 20.893], [0.409, 1.8, 16.214], [3.919, 5.337, 12.885], [4.443, 8.115, 15.921], [3.896, 9.459, 17.307], [9.51, 2.481, 11.86], [9.34, 4.861, 16.928], [8.086, 9.081, 17.65], [5.923, 5.401, 12.496], [3.707, 1.147, 17.056], [0.597, 3.437, 19.359], [4.419, 4.917, 15.079], [6.826, 9.672, 15.076], [8.541, 1.486, 18.85], [2.851, 5.128, 16.56], [7.018, 4.174, 14.696], [7.582, 7.261, 21.168], [4.529, 9.779, 13.464]]}, "structure_after_r2SCAN": {"cell_angstrom": [10.5, 10.5, 30.0], "elements": "O Si O O O O O O O O O O O Si Si Si O O Si Si O O O O Si Si O Si Si O Si O Si O O O O Si O Si Si O O O Si O O O O O Si O O O O O O O Si O Si O Si O O Si Si Si Si O O O O Hf O O O Hf O O O Hf O O Hf O O Hf Hf O O Hf O O O O Hf O O O O Hf Hf O Hf O Hf Hf O Hf O O O Hf O O Hf O O Hf O O O Hf Hf O Hf O O O O Hf Hf O O Hf O O O O O Hf O O O Mg Po O Po O O O O O O Mg O Mg Po Po O Mg Po O O Mg Mg O O O Po O O O", "tags": "100110001110111100110010000011100110110001111101011010011110000111001100121121222111221122211111122121222221211212221121221121112212211221112221111111111111111111111111111111", "positions_angstrom": [[5.506, 2.186, 11.799], [8.002, 7.991, 6.097], [7.133, 3.147, 7.468], [7.834, 6.558, 9.593], [2.69, 5.91, 11.009], [8.863, 3.274, 5.56], [6.727, 7.056, 5.71], [1.797, 2.548, 8.547], [1.129, 9.194, 16.805], [6.897, 8.703, 12.594], [2.96, 8.271, 9.799], [3.029, 1.208, 6.633], [0.737, 8.163, 14.262], [3.858, 1.873, 11.468], [0.315, 9.418, 13.316], [7.824, 8.89, 13.945], [7.755, 9.486, 5.436], [6.931, 1.698, 5.211], [1.401, 8.052, 15.732], [2.149, 1.46, 14.033], [6.109, 5.636, 7.843], [7.339, 0.576, 7.572], [0.244, 2.842, 10.401], [2.779, 5.827, 8.449], [5.842, 5.8, 6.256], [6.678, 1.872, 8.338], [9.803, 2.257, 8.016], [6.895, 0.259, 6.013], [3.918, 9.602, 9.815], [6.362, 10.287, 18.828], [0.92, 4.392, 13.674], [10.271, 7.116, 8.228], [10.006, 3.238, 6.698], [1.075, 2.729, 13.938], [7.965, 7.326, 14.45], [5.298, 10.439, 6.015], [6.258, 4.322, 10.101], [6.725, 3.023, 10.969], [10.113, 4.796, 7.143], [2.876, 5.554, 6.849], [8.895, 7.682, 8.887], [7.147, 1.926, 9.854], [7.92, 3.407, 11.955], [9.232, 8.816, 9.966], [5.276, 8.758, 12.379], [4.361, 7.463, 12.85], [8.03, 8.326, 7.682], [4.988, 6.579, 9.89], [1.516, 6.285, 6.264], [3.403, 1.564, 13.03], [10.073, 10.045, 10.661], [4.183, 9.732, 8.181], [3.216, 3.248, 11.067], [0.881, 2.665, 6.048], [4.234, 6.1, 6.126], [0.542, 9.212, 11.728], [4.842, 6.795, 16.943], [3.533, 0.575, 10.494], [3.349, 6.679, 9.755], [3.01, 3.944, 6.656], [10.464, 6.344, 6.804], [6.355, 4.455, 5.441], [4.367, 0.51, 7.219], [2.563, 1.541, 15.59], [0.458, 0.3, 9.47], [6.358, 5.807, 9.417], [2.219, 2.569, 6.967], [7.271, 3.165, 5.855], [0.412, 1.896, 9.15], [5.138, 9.182, 10.818], [9.401, 7.14, 5.798], [5.075, 1.674, 8.121], [0.799, 3.872, 16.993], [9.803, 10.655, 24.064], [4.54, 2.587, 20.836], [1.032, 2.267, 20.51], [6.303, 9.191, 22.671], [9.844, 6.302, 20.388], [2.803, 1.414, 22.484], [2.804, 3.94, 22.672], [8.054, 1.448, 24.44], [8.07, 9.035, 19.238], [10.214, 4.866, 14.663], [8.043, 5.27, 20.577], [8.052, 8.073, 22.96], [4.551, 6.699, 24.432], [3.28, 2.222, 18.593], [1.053, 8.764, 18.805], [2.803, 10.656, 24.065], [4.554, 9.507, 24.492], [9.801, 1.409, 22.481], [6.315, 1.146, 20.351], [8.029, 2.593, 20.815], [9.773, 4.746, 18.841], [1.124, 5.255, 20.533], [4.51, 5.301, 20.622], [7.899, 3.811, 19.095], [4.553, 1.449, 24.435], [2.803, 9.189, 22.673], [10.248, 10.074, 19.56], [6.304, 6.665, 22.479], [2.785, 6.42, 20.349], [4.553, 2.824, 22.965], [9.803, 3.934, 22.676], [6.303, 5.408, 24.061], [8.05, 4.259, 24.49], [4.552, 8.075, 22.962], [6.251, 3.926, 15.764], [8.052, 9.507, 24.487], [4.549, 9.099, 19.166], [8.021, 10.525, 20.66], [1.054, 4.256, 24.49], [6.346, 7.85, 18.954], [6.304, 10.658, 24.064], [9.805, 9.186, 22.672], [1.05, 6.697, 24.44], [9.66, 1.248, 20.347], [4.57, 3.863, 16.988], [9.806, 6.658, 22.48], [4.608, 3.844, 19.17], [2.797, 6.663, 22.482], [4.554, 4.258, 24.49], [1.08, 7.803, 20.758], [2.913, 1.261, 20.313], [1.052, 8.069, 22.966], [6.264, 5.03, 18.847], [6.306, 6.426, 20.374], [2.9, 5.009, 18.613], [1.054, 9.506, 24.492], [8.052, 6.7, 24.432], [2.521, 10.126, 19.293], [2.803, 5.407, 24.064], [8.052, 2.821, 22.966], [2.89, 7.696, 18.758], [5.748, 2.062, 15.4], [1.053, 2.821, 22.964], [6.303, 3.941, 22.67], [9.766, 7.534, 18.78], [6.227, 2.496, 18.818], [1.06, 6.624, 16.479], [6.306, 1.415, 22.483], [9.803, 5.406, 24.064], [1.051, 1.446, 24.436], [7.904, 3.964, 16.964], [9.241, 9.554, 13.626], [1.589, 4.229, 10.73], [8.07, 0.89, 16.799], [2.99, 7.818, 15.363], [8.144, 5.69, 13.007], [9.584, 1.337, 15.673], [4.531, 7.842, 20.812], [1.226, 10.682, 13.756], [2.356, 5.097, 13.92], [9.302, 0.671, 11.461], [0.275, 4.505, 12.226], [5.811, 0.879, 13.869], [4.597, 10.551, 20.587], [0.713, 2.157, 16.115], [4.24, 5.438, 12.711], [4.896, 8.467, 15.652], [4.425, 9.849, 17.019], [9.65, 2.519, 11.903], [9.857, 5.283, 16.686], [8.638, 9.582, 17.352], [6.338, 5.852, 12.256], [4.105, 1.597, 16.804], [1.163, 3.909, 19.071], [4.859, 5.176, 14.755], [7.04, 9.981, 14.893], [9.034, 1.942, 18.517], [3.318, 5.495, 16.481], [7.539, 4.465, 14.392], [8.114, 7.758, 20.86], [4.731, 9.823, 13.48]]}, "run_times": ["melt and quench of 2 cells with the learned potential PET-MAD, 64 runs (174 atoms): 2,159 to 5,844 s each on 4 vCPUs (AMD EPYC, Intel Xeon).", "r²SCAN relaxation, 128 runs (174 atoms): 508 to 2,954 s each on 16 vCPUs (AMD EPYC, Intel Xeon).", "HSE06 single point, 4 runs (174 atoms): 959 to 1,443 s each on 16 vCPUs (AMD EPYC)."]}